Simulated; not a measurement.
{"subject": "A step of wet etching: the Si–N bond of SiF₃–N(SiH₃)₂, attacked in water by OH⁻, with no further water molecules", "context": "The cluster is a free molecule that stands for one site of silicon nitride, with no lattice to hold it. The etchant is met in TMAH, KOH and ammonia baths. Clusters and etchants are crossed systematically, so this needn't be a workable etch, and one step's rate isn't a film's etch rate.", "cluster_smiles": "F[Si:1](F)(F)[N:2]([SiH3])[SiH3]", "etchant_smiles": "[OH-:3]", "numbered_atoms": "1 is the centre, 2 leaves it, and 3 or an atom like it attacks. Protons on N, O, S and halogens are free to move, so the names are of the starting forms.", "total_charge": -1, "method": {"search": "A learned potential (OrbMol-v2), with a correction for the solvent that we fitted to DFT, searched at random for the complexes, intermediates and saddles, with protons passing directly or by way of the other molecules. It kept only paths on which the named etchant breaks the named bond, though a water may bind the centre too, and which leave the cluster's other bonds whole. So an attack by another of the molecules, on another bond or on a capping group may be faster. Most of that search ran on a quicker network that we taught to copy the potential, which then refined the lowest. All structures are closed shells, so no path by way of radicals, or of the solid's own electrons and holes, was searched.", "structures_and_vibrations": "B3LYP-D4 in PySCF, in a C-PCM continuum of water with SMD's radii (but at least 2 Å for metals), then converged the lowest candidates, followed each saddle downhill to both its ends by relaxations in short steps, and gave the vibrations, by differences of its forces. Its basis is def2-SVP on H to F, and def2-TZVP on heavier atoms without the main groups' f functions, with diffuse functions on N, chalcogens and halogens. Every structure, vibration and energy here is from DFT or beyond. ", "energies": "Final energies are single points by PySCF, in the def2-TZVPD basis with density fitting, in SMD's continuum of water at 25 °C, with SMD18's radii for Br and I and at least 2 Å for each metal. Elements past Kr have def2's scalar-relativistic core potentials, and there is no other relativity, no spin–orbit coupling and no counterpoise correction. The second continuum is C-PCM, with 1.2 times the van der Waals radii (1.32 Å for H, and at least 2.4 Å for metals) and no surface tensions. The values in a vacuum are on the same structures. There most ions with two or more negative charges don't bind their last electrons, which only the basis holds in. CCSD(T) is a composite estimate of its basis limit in a vacuum, with ωB97M-V's solvation energy added: Hartree–Fock in quadruple zeta, MP2's correlation extrapolated from triple and quadruple zeta (both by PySCF), and Psi4's DLPNO-CCSD(T) less its local MP2 in triple zeta, with its normal cut-offs, but for a tight one on pairs and looser ones on triples. The bases are jun-cc-pV(n+d)Z for H, B to F and Al to Cl, cc-pwCVnZ for the d block, and aug-cc-pwCVnZ less its highest diffuse shell for the heavier p block, with core potentials from Cu on. The d block's outer cores and the heavier p block's d shells are correlated, and other cores are frozen. On 14 small reactions of ours, the local approximation was 0.014 eV (0.6% of their mean size) from canonical CCSD(T) on average, and at most 0.04 eV (3%), and bound every complex a little too weakly.", "charges_and_bond_orders": "Charges, Wiberg's bond orders (both in intrinsic atomic orbitals) and frontier levels are ωB97M-V's in SMD. Atoms are numbered by their lines in that point's own structure, and angles are in degrees.", "free_energies": "A free energy adds to each method's energy the zero-point and thermal terms of a rigid rotor and harmonic oscillator, with Grimme's free-rotor entropy for soft modes, at 1 mol/L. Each state is the lowest arrangement that was found for it, with no symmetry number or entropy of conformers, so values are for one bond. Changes of conformer and of hydrogen bonds, the moves of protons away from an intermediate's centre or within the reactants' and products' complexes, and a metal's uptake of water are all taken to be fast.", "barriers_and_rates": "The barrier is the largest rise in free energy along the path, from the separate reactants, their complex, or any intermediate that is reached before that rise's top. B3LYP-D4, with estimated thermal terms, judges which minima off the path are so reached. But where such a minimum seemed deep enough to raise the barrier, and its way in lay within about 30 kJ/mol of that top, ωB97M-V at 25 °C settles it for all methods. Every method's barrier is along the path that is lowest by ωB97M-V, which needn't be its own lowest. Rates are Eyring's, with no tunnelling or recrossing. The continuum is that of pure water at 25 °C at every temperature, which is a rough stand-in for a hot or concentrated bath, and its own entropy is counted in the energy. Bringing molecules together costs a gas's entropy here, so a barrier from the separate reactants probably grows too fast with temperature, by roughly 15 kJ/mol in 100 K, and these rates give no reliable activation energy."}, "known_errors": "These calculations missed their check against measurements, in every method. On 31 measured rates of molecules in water, ωB97M-V's barriers are 13 kJ/mol (17%) off on average, which is over a hundredfold in rate. It orders 49 of 53 clearly different pairs of molecules' rates rightly, but its differences are about as far off as the measured ones are large. Against 19 etch rates of Si, Ge and their compounds, each taken as one site's barrier, it's 27 kJ/mol (30%) off, and orders only 16 of 21 clear pairs rightly, so it doesn't predict selectivities. Its 22 activation energies are 30 kJ/mol (51%) too low on average. No molecule tested an oxidation, fluoride's attack on Si, or any bond of Si or Ge but Si–O, and nothing tested HfO₂, ZrO₂, a low-k film or any III–V compound but AlN. For Si–N bonds, ωB97M-V's barriers are 38 kJ/mol (40%) too low on average against six etch rates of silicon nitride, and they wrongly make it faster than silica in dilute HF. The continuum alone hydrates a small ion too weakly, so with few waters the separate reactants lie too high, by tens of kJ/mol where there are none, and the levels above them are too low. The barrier can still be much higher, with so little water to carry a proton or hydrate the group that leaves. Water's own path also runs in such a bath, so a barrier above water's doesn't mean that this etchant slows the step. In our own tests, three new searches in place of the one, with an earlier and less thorough way of following them up, moved 102 barriers by 4 kJ/mol (6%) on average, 13 of them by over 10, and by at most 26. Converging and vibrating the structures again in a triple-zeta basis on every atom moved 21 smaller cases' barriers by 1.2 kJ/mol (1.4%) on average, and by at most 4. The forces leave out the grid's response. Adding it, on a finer grid, moved 34 structures' free energies by 0.3 kJ/mol on average (0.4% of a typical barrier), and by at most 3.", "separate_reactants": {"about": "The zero of every level is the cluster alone at 1 mol/L, and the etchant together with its waters at 1 mol/L, each in the continuum.", "cluster": {"centre": "Si2", "centre's_charge": 2.08, "centre's_neighbours": [{"atoms": "Si2–N5", "group": "N(Si)(Si), which leaves", "length_ang": 1.675, "bond_order": 0.83, "charge": -1.36, "hydrogen_bonds_accepted": 0}, {"atoms": "Si2–F1", "group": "F", "length_ang": 1.591, "bond_order": 0.66, "charge": -0.56, "hydrogen_bonds_accepted": 0, "angle_from_the_leaving_atom": 114}, {"atoms": "Si2–F3", "group": "F", "length_ang": 1.592, "bond_order": 0.65, "charge": -0.56, "hydrogen_bonds_accepted": 0, "angle_from_the_leaving_atom": 110}, {"atoms": "Si2–F4", "group": "F", "length_ang": 1.592, "bond_order": 0.66, "charge": -0.56, "hydrogen_bonds_accepted": 0, "angle_from_the_leaving_atom": 114}], "highest_filled_eV": -10.519, "lowest_empty_eV": 0.73}, "etchant_with_its_waters": {"molecules": "OH⁻", "highest_filled_eV": -9.125}}, "mechanism": "associative: the centre takes a new group, and the bond breaks afterwards", "lowest_path_found": [{"point": "the reactants' complex", "molecules": "Si₃H₆NF₃ + OH⁻", "free_energy_at_25_C_kJ_per_mol": {"ωB97M-V": 15.6, "PBE0-D3(BJ)": 16.9, "r²SCAN-D4": 13.7, "LC-ωPBE-D3(BJ)": 18.0, "CCSD(T)": 17.2, "ωB97M-V in C-PCM": 18.8}, "energy_without_thermal_terms_by_ωB97M-V_kJ_per_mol": -9.4, "centre": "Si2", "centre's_charge": 2.06, "centre's_neighbours": [{"atoms": "Si2–N5", "group": "N(Si)(Si), which leaves", "length_ang": 1.676, "bond_order": 0.83, "charge": -1.36, "hydrogen_bonds_accepted": 0}, {"atoms": "Si2–F1", "group": "F", "length_ang": 1.593, "bond_order": 0.65, "charge": -0.57, "hydrogen_bonds_accepted": 0, "angle_from_the_leaving_atom": 114}, {"atoms": "Si2–F3", "group": "F", "length_ang": 1.592, "bond_order": 0.65, "charge": -0.56, "hydrogen_bonds_accepted": 0, "angle_from_the_leaving_atom": 111}, {"atoms": "Si2–F4", "group": "F", "length_ang": 1.59, "bond_order": 0.66, "charge": -0.56, "hydrogen_bonds_accepted": 0, "angle_from_the_leaving_atom": 114}]}, {"point": "held point 1", "what": "No lower saddle was found for this part, in which Si2–O8 forms. In its place this is the structure relaxed with Si2–O8 held apart, from which DFT falls to the bonded side when it's let go.", "force_left_on_that_bond_eV_per_ang": 0.02, "free_energy_at_25_C_kJ_per_mol": {"ωB97M-V": 23.6, "PBE0-D3(BJ)": 27.0, "r²SCAN-D4": 20.8, "LC-ωPBE-D3(BJ)": 28.4, "CCSD(T)": 27.4, "ωB97M-V in C-PCM": 23.4}, "energy_without_thermal_terms_by_ωB97M-V_kJ_per_mol": -9.1, "centre": "Si2", "centre's_charge": 2.05, "centre's_neighbours": [{"atoms": "Si2–N5", "group": "N(Si)(Si), which leaves", "length_ang": 1.677, "bond_order": 0.83, "charge": -1.35, "hydrogen_bonds_accepted": 0}, {"atoms": "Si2–F1", "group": "F", "length_ang": 1.588, "bond_order": 0.66, "charge": -0.56, "hydrogen_bonds_accepted": 0, "angle_from_the_leaving_atom": 114}, {"atoms": "Si2–F3", "group": "F", "length_ang": 1.601, "bond_order": 0.64, "charge": -0.57, "hydrogen_bonds_accepted": 0, "angle_from_the_leaving_atom": 110}, {"atoms": "Si2–F4", "group": "F", "length_ang": 1.592, "bond_order": 0.65, "charge": -0.57, "hydrogen_bonds_accepted": 0, "angle_from_the_leaving_atom": 116}, {"atoms": "Si2–O8", "group": "OH", "length_ang": 3.369, "bond_order": 0.05, "charge": -1.27, "hydrogen_bonds_accepted": 0, "angle_from_the_leaving_atom": 81}]}, {"point": "intermediate 1", "what": "an adduct", "molecules": "Si₃H₇NOF₃⁻", "free_energy_at_25_C_kJ_per_mol": {"ωB97M-V": -136.5, "PBE0-D3(BJ)": -131.9, "r²SCAN-D4": -138.8, "LC-ωPBE-D3(BJ)": -134.8, "CCSD(T)": -129.0, "ωB97M-V in C-PCM": -166.9}, "energy_without_thermal_terms_by_ωB97M-V_kJ_per_mol": -186.9, "centre": "Si2", "centre's_charge": 1.95, "centre's_neighbours": [{"atoms": "Si2–N5", "group": "N(Si)(Si), which leaves", "length_ang": 1.751, "bond_order": 0.7, "charge": -1.34, "hydrogen_bonds_accepted": 0}, {"atoms": "Si2–F1", "group": "F", "length_ang": 1.65, "bond_order": 0.58, "charge": -0.61, "hydrogen_bonds_accepted": 0, "angle_from_the_leaving_atom": 119}, {"atoms": "Si2–F3", "group": "F", "length_ang": 1.729, "bond_order": 0.47, "charge": -0.64, "hydrogen_bonds_accepted": 0, "angle_from_the_leaving_atom": 91}, {"atoms": "Si2–F4", "group": "F", "length_ang": 1.712, "bond_order": 0.48, "charge": -0.64, "hydrogen_bonds_accepted": 0, "angle_from_the_leaving_atom": 91}, {"atoms": "Si2–O8", "group": "OH", "length_ang": 1.673, "bond_order": 0.71, "charge": -0.92, "hydrogen_bonds_accepted": 0, "angle_from_the_leaving_atom": 124}]}, {"point": "saddle 1", "what": "Between the two ends of its descents, Si2–N5 breaks and H15 moves from O8 to N5.", "unstable_mode_per_cm": "228i", "that_mode_mostly_changes": ["N5–H15", "Si2–N5"], "free_energy_at_25_C_kJ_per_mol": {"ωB97M-V": -36.4, "PBE0-D3(BJ)": -40.3, "r²SCAN-D4": -51.9, "LC-ωPBE-D3(BJ)": -28.1, "CCSD(T)": -34.3, "ωB97M-V in C-PCM": -70.8}, "energy_without_thermal_terms_by_ωB97M-V_kJ_per_mol": -74.3, "centre": "Si2", "centre's_charge": 2.07, "centre's_neighbours": [{"atoms": "Si2–N5", "group": "N(Si)(Si), which leaves", "length_ang": 2.636, "bond_order": 0.13, "charge": -1.37, "hydrogen_bonds_accepted": 1}, {"atoms": "Si2–F1", "group": "F", "length_ang": 1.613, "bond_order": 0.62, "charge": -0.59, "hydrogen_bonds_accepted": 0, "angle_from_the_leaving_atom": 172}, {"atoms": "Si2–F3", "group": "F", "length_ang": 1.598, "bond_order": 0.63, "charge": -0.57, "hydrogen_bonds_accepted": 0, "angle_from_the_leaving_atom": 84}, {"atoms": "Si2–F4", "group": "F", "length_ang": 1.599, "bond_order": 0.63, "charge": -0.57, "hydrogen_bonds_accepted": 0, "angle_from_the_leaving_atom": 84}, {"atoms": "Si2–O8", "group": "OH", "length_ang": 1.606, "bond_order": 0.83, "charge": -0.95, "hydrogen_bonds_accepted": 0, "angle_from_the_leaving_atom": 68}], "other_changing_bonds": [{"atoms": "N5–H15", "length_ang": 1.622, "bond_order": 0.17}, {"atoms": "O8–H15", "length_ang": 1.038, "bond_order": 0.63}]}, {"point": "the products' complex", "molecules": "SiOF₃⁻ + Si₂H₇N", "free_energy_at_25_C_kJ_per_mol": {"ωB97M-V": -110.9, "PBE0-D3(BJ)": -112.8, "r²SCAN-D4": -119.5, "LC-ωPBE-D3(BJ)": -106.8, "CCSD(T)": -110.4, "ωB97M-V in C-PCM": -138.2}, "energy_without_thermal_terms_by_ωB97M-V_kJ_per_mol": -146.4, "centre": "Si2", "centre's_charge": 2.02, "centre's_neighbours": [{"atoms": "Si2–N5", "group": "NH(Si)(Si), which leaves", "length_ang": 3.581, "bond_order": 0, "charge": -1.2, "hydrogen_bonds_accepted": 0}, {"atoms": "Si2–F1", "group": "F", "length_ang": 1.616, "bond_order": 0.6, "charge": -0.6, "hydrogen_bonds_accepted": 0}, {"atoms": "Si2–F3", "group": "F", "length_ang": 1.616, "bond_order": 0.6, "charge": -0.6, "hydrogen_bonds_accepted": 0}, {"atoms": "Si2–F4", "group": "F", "length_ang": 1.615, "bond_order": 0.61, "charge": -0.6, "hydrogen_bonds_accepted": 0}, {"atoms": "Si2–O8", "group": "O", "length_ang": 1.545, "bond_order": 1.14, "charge": -1.16, "hydrogen_bonds_accepted": 1}]}], "barrier": {"at_25_C_kJ_per_mol": {"ωB97M-V": 100.1, "PBE0-D3(BJ)": 91.6, "r²SCAN-D4": 86.9, "LC-ωPBE-D3(BJ)": 106.7, "CCSD(T)": 94.7, "ωB97M-V in C-PCM": 96.1}, "range_over_the_methods_kJ_per_mol": 19.8, "that_range_as_percent_of_ωB97M-V's_barrier": 20, "by_ωB97M-V_it_runs": "from intermediate 1 to saddle 1", "its_parts_by_ωB97M-V_kJ_per_mol": {"energy_in_a_vacuum": 72.6, "the_continuum": 40.0, "zero_point_energy": -9.6, "thermal_enthalpy": 0.6, "minus_T_times_entropy": -3.6}, "the_same_rise_by_the_structures'_B3LYP-D4_kJ_per_mol": 99.5}, "rates": [{"celsius": 25, "barrier_by_ωB97M-V_kJ_per_mol": 100.1, "log10_of_the_rate_per_second_with_1_mol_per_L_of_etchant": {"ωB97M-V": -4.7, "PBE0-D3(BJ)": -3.2, "r²SCAN-D4": -2.4, "LC-ωPBE-D3(BJ)": -5.9, "CCSD(T)": -3.8, "ωB97M-V in C-PCM": -4.0}}, {"celsius": 80, "barrier_by_ωB97M-V_kJ_per_mol": 99.7, "log10_of_the_rate_per_second_with_1_mol_per_L_of_etchant": {"ωB97M-V": -1.9, "PBE0-D3(BJ)": -0.6, "r²SCAN-D4": 0.1, "LC-ωPBE-D3(BJ)": -2.9, "CCSD(T)": -1.1, "ωB97M-V in C-PCM": -1.3}}], "net_reaction": {"about": "That bond's reaction with the neutral reagent, between separate molecules in the continuum with no explicit water, each at 1 mol/L but for water, which is pure. Against eight measured equilibria, ωB97M-V's net reactions are 28 kJ/mol (109%) too favourable for the four in which HF replaces a borate's OH, and 6 (47%) off on average for the rest.", "smiles": "F[Si](F)(F)N([SiH3])[SiH3] + O >> O[Si](F)(F)F + [SiH3]N[SiH3]", "free_energy_at_25_C_kJ_per_mol": {"ωB97M-V": -38.2, "PBE0-D3(BJ)": -36.5, "r²SCAN-D4": -42.2, "LC-ωPBE-D3(BJ)": -33.6, "CCSD(T)": -39.1, "ωB97M-V in C-PCM": -42.2}, "energy_without_thermal_terms_by_ωB97M-V_kJ_per_mol": -18.8}, "starts_in_the_search": 12853, "series": ["Si–N(SiH₃)₂, with NH₂ or F on the centre, in which what changes is the number of F groups on the centre", "SiF₃ bound to N, in which what changes is the group that leaves", "SiF₃ bound to SiH₃ through a bridge, in which what changes is the bridge", "SiF₃–N(SiH₃)₂ with each etchant"], "structures_ang": {"the separate cluster": ["F -1.927 -1.935 0.408", "Si -1.650 -0.385 0.175", "F -2.467 0.034 -1.125", "F -2.358 0.335 1.406", "N -0.030 0.000 -0.006", "Si 1.137 -0.373 1.275", "Si 0.601 0.782 -1.466", "H 1.771 0.876 1.752", "H 2.174 -1.291 0.753", "H 0.373 -1.018 2.368", "H 2.046 0.982 -1.212", "H 0.401 -0.089 -2.646", "H -0.073 2.082 -1.682"], "the reactants' complex": ["F 2.313 -1.545 1.086", "Si 1.227 -0.380 1.120", "F 2.056 0.976 1.207", "F 0.486 -0.582 2.512", "N 0.204 -0.359 -0.207", "Si -1.059 -1.583 -0.413", "Si 0.330 0.874 -1.474", "O -1.496 2.289 1.892", "H -2.389 -0.934 -0.418", "H -0.852 -2.299 -1.692", "H -0.940 -2.520 0.727", "H 1.685 0.855 -2.069", "H 0.046 2.218 -0.924", "H -0.688 0.507 -2.485", "H -0.923 2.484 1.137"], "held point 1": ["F -0.838 -2.491 0.381", "Si -0.863 -1.019 0.977", "F -2.395 -0.750 1.358", "F -0.149 -1.056 2.400", "N -0.319 0.164 -0.080", "Si -0.735 1.862 0.216", "Si 0.605 -0.123 -1.562", "O 2.341 -2.009 0.645", "H -1.027 2.017 1.659", "H -1.915 2.258 -0.586", "H 0.431 2.685 -0.179", "H 0.455 -1.526 -1.991", "H 2.025 0.249 -1.387", "H 0.015 0.784 -2.581", "H 2.369 -1.046 0.731"], "intermediate 1": ["F -1.160 2.374 0.617", "Si -0.072 1.422 -0.179", "F -1.260 1.168 -1.409", "F 1.070 1.746 1.054", "N -0.037 -0.292 0.180", "Si -1.047 -1.374 -0.741", "Si 1.016 -0.868 1.445", "O 0.945 2.170 -1.276", "H -0.725 -1.389 -2.190", "H -0.805 -2.752 -0.239", "H -2.499 -1.112 -0.575", "H 0.673 -0.332 2.786", "H 2.453 -0.608 1.178", "H 0.859 -2.344 1.525", "H 0.588 2.192 -2.175"], "saddle 1": ["F 1.194 -3.350 1.061", "Si 0.626 -1.920 0.576", "F -0.798 -1.904 1.303", "F 0.405 -2.200 -0.982", "N -0.007 0.555 -0.073", "Si 0.264 0.914 -1.701", "Si -1.168 1.237 0.947", "O 1.754 -0.874 1.037", "H 1.597 0.410 -2.147", "H 0.255 2.382 -2.011", "H -0.730 0.322 -2.654", "H -2.563 0.724 0.750", "H -1.294 2.727 0.818", "H -0.845 0.977 2.381", "H 1.310 -0.001 0.695"], "the products' complex": ["F 0.675 2.600 -1.348", "Si 1.739 2.026 -0.276", "F 1.013 2.351 1.130", "F 2.911 3.136 -0.324", "N -0.270 -0.926 -0.006", "Si -1.324 -1.025 -1.363", "Si -0.581 -1.193 1.666", "O 2.180 0.560 -0.480", "H -0.643 -1.666 -2.518", "H -1.805 0.305 -1.833", "H -2.510 -1.833 -0.981", "H 0.623 -1.766 2.321", "H -1.718 -2.138 1.798", "H -0.936 0.045 2.416", "H 0.645 -0.476 -0.201"]}, "run_times": ["search by a learned potential (OrbMol-v2) plus a model of solvation, 2 runs (13 to 15 atoms): 105 to 1,033 s each on 16 vCPUs (AMD EPYC).", "convergence of saddles, with the descents to their ends, by B3LYP-D4 in C-PCM water, in PySCF, 2 runs (15 atoms): 203 to 388 s each on 8 vCPUs (Intel Xeon).", "relaxation of the lowest candidates by B3LYP-D4 in C-PCM water, in PySCF, 3 runs (15 atoms): 66 to 319 s each on 8 vCPUs (Intel Xeon).", "vibrations by B3LYP-D4 in C-PCM water, in PySCF, 6 runs (13 to 15 atoms): 152 to 238 s each on 16 vCPUs (AMD EPYC, Intel Xeon).", "relaxation of the lowest candidates by B3LYP-D4 in C-PCM water, in PySCF, 5 runs (2 to 13 atoms): 13 to 225 s each on 4 vCPUs (AMD EPYC).", "search by a learned potential (OrbMol-v2) plus a model of solvation, 4 runs (2 to 10 atoms): 10 to 133 s each on 4 vCPUs (AMD EPYC).", "vibrations by B3LYP-D4 in C-PCM water, in PySCF, 4 runs (2 to 10 atoms): 4 to 86 s each on 4 vCPUs (AMD EPYC).", "def2-TZVPD single points in PySCF, in four functionals in SMD water, and in ωB97M-V also in C-PCM and a vacuum, 10 runs (2 to 15 atoms): 11 to 289 s each on 4 vCPUs (AMD EPYC, Intel Xeon)."]}